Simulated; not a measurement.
{"material": "amorphous Ta₀.₇Al₀.₃O₁.₈₉N₀.₂₁ on 4H-SiC", "family": "amorphous insulators on GaN and silicon carbide", "design": {"channel": "4H-SiC", "host": "Ta", "guest": "Al", "share": 0.3, "nitrogen": 0.1}, "what": "one periodic stack of amorphous Ta₀.₇Al₀.₃O₁.₈₉N₀.₂₁ and 4H-SiC(0001), with two interfaces", "formula": "Al9Ta21C120H24N8O66Si120", "method": "Quenched from the melt with the learned potential PET-MAD, and partly relaxed in r²SCAN with the channel's inner planes held. The barriers use this stack's line-up, HSE06 edges for the channel, and dielectric-dependent PBE0 edges for the vibrating glass. The channel is two mirrored halves, whose backs are capped with hydrogen and face each other across a gap.", "check_against_measurements": {"summary": "Barriers for holes were compared with 18 photoemission values from three groups, mostly of simple oxides on GaN. A change of insulator within one group's values was 0.63 eV off, against 1.03 eV for predicting no change, but among the metal oxides alone it was hardly better than predicting no change. Barriers for electrons failed the same check (1.6 eV off, no better than no change), and oxynitrides, the interface's own dipole and the other properties are unchecked.", "properties": {"barrier for holes": {"bar": "missed, with an error in a change of 0.63 eV, where 0.5 was allowed and predicting no change gives 1.03", "least_change_taken_as_resolved": "0.65 eV"}}, "failed": {"barrier for electrons": "an error in a change of 1.63 eV, against a bar of 0.50 and 1.60 for predicting no change"}}, "known_limit": "Against 12 measured cases on GaN and SiC, ten of this method's conduction edges were within about 0.8 eV, as often high as low. MgO's was about 3 eV too low, and that of an oxide of Al and Ti 1.5 eV too high. So a change in the barrier for electrons between insulators was no better than predicting none.", "caveats": ["By our own rule, a cell is partly crystallised if its cations' strongest Bragg peak is over half a perfect crystal's. Glassy ones have 0.15 to 0.4 of it, and some lie between.", "The hybrid's gaps of these glasses can miss those of real films by about 2 eV either way. Silica's is 9.9 eV against a measured 8.9 (Afanas'ev and Stesmans, 2000), and MgO's barriers on GaN are 2.3 eV for holes and 0.1 for electrons, against a measured 1.2 and 2.8 (Supardan and colleagues, 2019)."], "quench_ps": 13.8, "partly_crystallised": false, "strongest_bragg_peak_of_the_cations": 0.357, "barriers_ev": {"electrons": 0.461, "holes": 1.669}, "r2scan_gap_at_one_k_point_ev": 2.167, "largest_force_left_ev_angstrom": 0.076, "structure_from_learned_potential": {"lattice_angstrom": [[9.228, 5.328, 0.0], [-9.228, 5.328, 0.0], [0.0, 0.0, 44.924]], "sites_fractional": [["Si", 0.0035, 0.502, 0.6091], ["Si", 0.1661, 0.8348, 0.6075], ["Si", 0.0024, 0.0038, 0.6082], ["Si", 0.1687, 0.334, 0.6085], ["Si", 0.339, 0.6693, 0.6117], ["Si", 0.3329, 0.1684, 0.6104], ["Si", 0.5049, 0.5051, 0.6116], ["Si", 0.6685, 0.8359, 0.6107], ["Si", 0.4972, 0.9976, 0.6103], ["Si", 0.6635, 0.337, 0.6136], ["Si", 0.8394, 0.6738, 0.6091], ["Si", 0.8342, 0.1723, 0.6114], ["C", 0.1713, 0.6684, 0.5961], ["C", 0.3342, 0.0027, 0.5958], ["C", 0.1694, 0.1695, 0.595], ["C", 0.3365, 0.5023, 0.5969], ["C", 0.5015, 0.8344, 0.596], ["C", 0.4996, 0.336, 0.597], ["C", 0.6699, 0.6697, 0.5961], ["C", 0.8335, 0.0041, 0.5968], ["C", 0.665, 0.169, 0.5981], ["C", 0.834, 0.5013, 0.5971], ["C", 0.0013, 0.837, 0.5942], ["C", 0.0016, 0.3345, 0.5954], ["Si", 0.168, 0.6667, 0.554], ["Si", 0.3339, 0.0009, 0.5539], ["Si", 0.1675, 0.1674, 0.5535], ["Si", 0.3342, 0.5006, 0.5544], ["Si", 0.5, 0.8333, 0.5542], ["Si", 0.5002, 0.334, 0.5547], ["Si", 0.6669, 0.6669, 0.5542], ["Si", 0.8328, 0.0008, 0.5544], ["Si", 0.6663, 0.1673, 0.5551], ["Si", 0.8327, 0.4996, 0.5546], ["Si", 0.9997, 0.8336, 0.5531], ["Si", 1.0, 0.3331, 0.5538], ["C", 0.1667, 0.5, 0.5401], ["C", 0.3333, 0.8333, 0.5401], ["C", 0.1667, 1.0, 0.5401], ["C", 0.3333, 0.3333, 0.5401], ["C", 0.5, 0.6667, 0.5401], ["C", 0.5, 0.1667, 0.5401], ["C", 0.6667, 0.5, 0.5401], ["C", 0.8333, 0.8333, 0.5401], ["C", 0.6667, 1.0, 0.5401], ["C", 0.8333, 0.3333, 0.5401], ["C", 0.0, 0.6667, 0.5401], ["C", 0.0, 0.1667, 0.5401], ["Si", 0.1667, 0.5, 0.4979], ["Si", 0.3333, 0.8333, 0.4979], ["Si", 0.1667, 1.0, 0.4979], ["Si", 0.3333, 0.3333, 0.4979], ["Si", 0.5, 0.6667, 0.4979], ["Si", 0.5, 0.1667, 0.4979], ["Si", 0.6667, 0.5, 0.4979], ["Si", 0.8333, 0.8333, 0.4979], ["Si", 0.6667, 1.0, 0.4979], ["Si", 0.8333, 0.3333, 0.4979], ["Si", 0.0, 0.6667, 0.4979], ["Si", 0.0, 0.1667, 0.4979], ["C", 0.1667, 0.6667, 0.4839], ["C", 0.3333, 0.0, 0.4839], ["C", 0.1667, 0.1667, 0.4839], ["C", 0.3333, 0.5, 0.4839], ["C", 0.5, 0.8333, 0.4839], ["C", 0.5, 0.3333, 0.4839], ["C", 0.6667, 0.6667, 0.4839], ["C", 0.8333, 0.0, 0.4839], ["C", 0.6667, 0.1667, 0.4839], ["C", 0.8333, 0.5, 0.4839], ["C", 0.0, 0.8333, 0.4839], ["C", 0.0, 0.3333, 0.4839], ["Si", 0.1667, 0.6667, 0.4419], ["Si", 0.3333, 0.0, 0.4419], ["Si", 0.1667, 0.1667, 0.4419], ["Si", 0.3333, 0.5, 0.4419], ["Si", 0.5, 0.8333, 0.4419], ["Si", 0.5, 0.3333, 0.4419], ["Si", 0.6667, 0.6667, 0.4419], ["Si", 0.8333, 0.0, 0.4419], ["Si", 0.6667, 0.1667, 0.4419], ["Si", 0.8333, 0.5, 0.4419], ["Si", 0.0, 0.8333, 0.4419], ["Si", 0.0, 0.3333, 0.4419], ["C", 1.0, 0.5, 0.428], ["C", 0.1667, 0.8333, 0.428], ["C", 0.0, 0.0, 0.428], ["C", 0.1667, 0.3333, 0.428], ["C", 0.3333, 0.6667, 0.428], ["C", 0.3333, 0.1667, 0.428], ["C", 0.5, 0.5, 0.428], ["C", 0.6667, 0.8333, 0.428], ["C", 0.5, 1.0, 0.428], ["C", 0.6667, 0.3333, 0.428], ["C", 0.8333, 0.6667, 0.428], ["C", 0.8333, 0.1667, 0.428], ["Si", 1.0, 0.5, 0.3858], ["Si", 0.1667, 0.8333, 0.3858], ["Si", 0.0, 0.0, 0.3858], ["Si", 0.1667, 0.3333, 0.3858], ["Si", 0.3333, 0.6667, 0.3858], ["Si", 0.3333, 0.1667, 0.3858], ["Si", 0.5, 0.5, 0.3858], ["Si", 0.6667, 0.8333, 0.3858], ["Si", 0.5, 1.0, 0.3858], ["Si", 0.6667, 0.3333, 0.3858], ["Si", 0.8333, 0.6667, 0.3858], ["Si", 0.8333, 0.1667, 0.3858], ["C", 0.1667, 0.6667, 0.3718], ["C", 0.3333, 0.0, 0.3718], ["C", 0.1667, 0.1667, 0.3718], ["C", 0.3333, 0.5, 0.3718], ["C", 0.5, 0.8333, 0.3718], ["C", 0.5, 0.3333, 0.3718], ["C", 0.6667, 0.6667, 0.3718], ["C", 0.8333, 0.0, 0.3718], ["C", 0.6667, 0.1667, 0.3718], ["C", 0.8333, 0.5, 0.3718], ["C", 0.0, 0.8333, 0.3718], ["C", 0.0, 0.3333, 0.3718], ["H", 0.1667, 0.6667, 0.348], ["H", 0.3333, 0.0, 0.348], ["H", 0.1667, 0.1667, 0.348], ["H", 0.3333, 0.5, 0.348], ["H", 0.5, 0.8333, 0.348], ["H", 0.5, 0.3333, 0.348], ["H", 0.6667, 0.6667, 0.348], ["H", 0.8333, 0.0, 0.348], ["H", 0.6667, 0.1667, 0.348], ["H", 0.8333, 0.5, 0.348], ["H", 0.0, 0.8333, 0.348], ["H", 0.0, 0.3333, 0.348], ["Si", 0.9966, 0.5014, 0.9989], ["Si", 0.1671, 0.8326, 0.9998], ["Si", 0.0046, 0.0031, 0.0027], ["Si", 0.1669, 0.3369, 0.0009], ["Si", 0.3304, 0.667, 0.9994], ["Si", 0.3353, 0.1699, 0.9999], ["Si", 0.4987, 0.5023, 0.0008], ["Si", 0.6715, 0.8413, 0.9986], ["Si", 0.4956, 0.002, 0.9986], ["Si", 0.666, 0.3401, 0.9996], ["Si", 0.8347, 0.673, 0.9985], ["Si", 0.8311, 0.1712, 0.002], ["C", 0.1648, 0.666, 0.0137], ["C", 0.3309, 0.0014, 0.0139], ["C", 0.1706, 0.1722, 0.0143], ["C", 0.3333, 0.5034, 0.0143], ["C", 0.4996, 0.8359, 0.012], ["C", 0.4997, 0.336, 0.0143], ["C", 0.6672, 0.6707, 0.0129], ["C", 0.8358, 0.0054, 0.0147], ["C", 0.662, 0.1691, 0.0133], ["C", 0.8329, 0.5043, 0.0134], ["C", 0.0009, 0.833, 0.0145], ["C", 0.0003, 0.3373, 0.0144], ["Si", 0.1661, 0.6663, 0.0558], ["Si", 0.3328, 0.0002, 0.0559], ["Si", 0.1678, 0.1679, 0.0563], ["Si", 0.3334, 0.5008, 0.0562], ["Si", 0.4999, 0.8338, 0.0552], ["Si", 0.5001, 0.3336, 0.0562], ["Si", 0.6671, 0.6675, 0.0555], ["Si", 0.8334, 0.0007, 0.0564], ["Si", 0.6652, 0.1669, 0.0558], ["Si", 0.8334, 0.501, 0.0557], ["Si", 0.9999, 0.8323, 0.0562], ["Si", 0.0003, 0.3345, 0.0562], ["C", 0.1667, 0.5, 0.0699], ["C", 0.3333, 0.8333, 0.0699], ["C", 0.1667, 1.0, 0.0699], ["C", 0.3333, 0.3333, 0.0699], ["C", 0.5, 0.6667, 0.0699], ["C", 0.5, 0.1667, 0.0699], ["C", 0.6667, 0.5, 0.0699], ["C", 0.8333, 0.8333, 0.0699], ["C", 0.6667, 1.0, 0.0699], ["C", 0.8333, 0.3333, 0.0699], ["C", 0.0, 0.6667, 0.0699], ["C", 0.0, 0.1667, 0.0699], ["Si", 0.1667, 0.5, 0.1121], ["Si", 0.3333, 0.8333, 0.1121], ["Si", 0.1667, 1.0, 0.1121], ["Si", 0.3333, 0.3333, 0.1121], ["Si", 0.5, 0.6667, 0.1121], ["Si", 0.5, 0.1667, 0.1121], ["Si", 0.6667, 0.5, 0.1121], ["Si", 0.8333, 0.8333, 0.1121], ["Si", 0.6667, 1.0, 0.1121], ["Si", 0.8333, 0.3333, 0.1121], ["Si", 0.0, 0.6667, 0.1121], ["Si", 0.0, 0.1667, 0.1121], ["C", 0.1667, 0.6667, 0.1261], ["C", 0.3333, 0.0, 0.1261], ["C", 0.1667, 0.1667, 0.1261], ["C", 0.3333, 0.5, 0.1261], ["C", 0.5, 0.8333, 0.1261], ["C", 0.5, 0.3333, 0.1261], ["C", 0.6667, 0.6667, 0.1261], ["C", 0.8333, 0.0, 0.1261], ["C", 0.6667, 0.1667, 0.1261], ["C", 0.8333, 0.5, 0.1261], ["C", 0.0, 0.8333, 0.1261], ["C", 0.0, 0.3333, 0.1261], ["Si", 0.1667, 0.6667, 0.1682], ["Si", 0.3333, 0.0, 0.1682], ["Si", 0.1667, 0.1667, 0.1682], ["Si", 0.3333, 0.5, 0.1682], ["Si", 0.5, 0.8333, 0.1682], ["Si", 0.5, 0.3333, 0.1682], ["Si", 0.6667, 0.6667, 0.1682], ["Si", 0.8333, 0.0, 0.1682], ["Si", 0.6667, 0.1667, 0.1682], ["Si", 0.8333, 0.5, 0.1682], ["Si", 0.0, 0.8333, 0.1682], ["Si", 0.0, 0.3333, 0.1682], ["C", 1.0, 0.5, 0.182], ["C", 0.1667, 0.8333, 0.182], ["C", 0.0, 0.0, 0.182], ["C", 0.1667, 0.3333, 0.182], ["C", 0.3333, 0.6667, 0.182], ["C", 0.3333, 0.1667, 0.182], ["C", 0.5, 0.5, 0.182], ["C", 0.6667, 0.8333, 0.182], ["C", 0.5, 1.0, 0.182], ["C", 0.6667, 0.3333, 0.182], ["C", 0.8333, 0.6667, 0.182], ["C", 0.8333, 0.1667, 0.182], ["Si", 1.0, 0.5, 0.2242], ["Si", 0.1667, 0.8333, 0.2242], ["Si", 0.0, 0.0, 0.2242], ["Si", 0.1667, 0.3333, 0.2242], ["Si", 0.3333, 0.6667, 0.2242], ["Si", 0.3333, 0.1667, 0.2242], ["Si", 0.5, 0.5, 0.2242], ["Si", 0.6667, 0.8333, 0.2242], ["Si", 0.5, 1.0, 0.2242], ["Si", 0.6667, 0.3333, 0.2242], ["Si", 0.8333, 0.6667, 0.2242], ["Si", 0.8333, 0.1667, 0.2242], ["C", 0.1667, 0.6667, 0.2382], ["C", 0.3333, 0.0, 0.2382], ["C", 0.1667, 0.1667, 0.2382], ["C", 0.3333, 0.5, 0.2382], ["C", 0.5, 0.8333, 0.2382], ["C", 0.5, 0.3333, 0.2382], ["C", 0.6667, 0.6667, 0.2382], ["C", 0.8333, 0.0, 0.2382], ["C", 0.6667, 0.1667, 0.2382], ["C", 0.8333, 0.5, 0.2382], ["C", 0.0, 0.8333, 0.2382], ["C", 0.0, 0.3333, 0.2382], ["H", 0.1667, 0.6667, 0.262], ["H", 0.3333, 0.0, 0.262], ["H", 0.1667, 0.1667, 0.262], ["H", 0.3333, 0.5, 0.262], ["H", 0.5, 0.8333, 0.262], ["H", 0.5, 0.3333, 0.262], ["H", 0.6667, 0.6667, 0.262], ["H", 0.8333, 0.0, 0.262], ["H", 0.6667, 0.1667, 0.262], ["H", 0.8333, 0.5, 0.262], ["H", 0.0, 0.8333, 0.262], ["H", 0.0, 0.3333, 0.262], ["O", 0.4745, 0.1181, 0.6958], ["O", 0.1255, 0.258, 0.8752], ["O", 0.2164, 0.7679, 0.8547], ["Ta", 0.1303, 0.1189, 0.6784], ["O", 0.4681, 0.6407, 0.913], ["O", 0.1836, 0.8244, 0.9633], ["O", 0.5832, 0.9298, 0.7803], ["O", 0.3523, 0.1757, 0.9628], ["O", 0.5181, 0.5254, 0.6482], ["O", 0.0648, 0.9356, 0.6973], ["O", 0.1746, 0.4911, 0.9189], ["Ta", 0.9257, 0.6031, 0.7688], ["O", 0.2985, 0.6485, 0.7537], ["N", 0.5253, 0.8479, 0.7033], ["Ta", 0.2066, 0.1589, 0.8571], ["O", 0.2881, 0.0236, 0.8633], ["Al", 0.5851, 0.9029, 0.819], ["Ta", 0.8801, 0.5127, 0.8398], ["O", 0.4737, 0.9729, 0.6464], ["O", 0.6159, 0.6189, 0.8615], ["O", 0.3025, 0.2381, 0.697], ["O", 0.0092, 0.1827, 0.6928], ["Ta", 0.2467, 0.9587, 0.7653], ["O", 0.2846, 0.5291, 0.8635], ["Ta", 0.0225, 0.3466, 0.6693], ["Ta", 0.4384, 0.5172, 0.8827], ["N", 0.9045, 0.5845, 0.6949], ["O", 0.6552, 0.4476, 0.9125], ["O", 0.9441, 0.1074, 0.9257], ["Ta", 0.8657, 0.9075, 0.9394], ["N", 0.9866, 0.4982, 0.9596], ["O", 0.798, 0.8284, 0.8994], ["Ta", 0.0462, 0.7647, 0.6795], ["O", 0.7318, 0.8804, 0.8331], ["O", 0.7549, 0.5776, 0.7491], ["Ta", 0.8028, 0.7952, 0.8595], ["O", 0.5425, 0.0066, 0.8419], ["O", 0.061, 0.6031, 0.8066], ["Ta", 0.2177, 0.5914, 0.8254], ["O", 0.03, 0.4648, 0.852], ["Al", 0.0961, 0.4088, 0.8823], ["O", 0.2874, 0.826, 0.9131], ["Ta", 0.7295, 0.5309, 0.675], ["O", 0.1448, 0.3355, 0.7511], ["O", 0.2372, 0.1324, 0.7624], ["O", 0.4705, 0.1762, 0.9129], ["Ta", 0.48, 0.8129, 0.7482], ["O", 0.9854, 0.4868, 0.7516], ["O", 0.1521, 0.8275, 0.6431], ["O", 0.3604, 0.6682, 0.6483], ["O", 0.0184, 0.0139, 0.6437], ["O", 0.4774, 0.4842, 0.9643], ["Al", 0.3393, 0.5078, 0.9411], ["O", 0.1107, 0.4687, 0.7006], ["O", 0.2301, 0.4475, 0.8047], ["Ta", 0.3326, 0.9987, 0.9338], ["O", 0.2083, 0.1979, 0.8178], ["O", 0.6625, 0.3645, 0.963], ["O", 0.4214, 0.5502, 0.7069], ["O", 0.168, 0.3472, 0.9637], ["Ta", 0.9834, 0.2916, 0.9385], ["Al", 0.1443, 0.4937, 0.7387], ["Ta", 0.577, 0.5531, 0.7332], ["O", 0.8574, 0.6885, 0.6458], ["O", 0.7169, 0.3674, 0.8591], ["O", 0.0217, 0.9946, 0.9672], ["O", 0.1499, 0.9638, 0.9146], ["O", 0.8499, 0.1991, 0.6475], ["Al", 0.3609, 0.9401, 0.8392], ["O", 0.6854, 0.6784, 0.6945], ["Al", 0.169, 0.6593, 0.938], ["Al", 0.4931, 0.3414, 0.9406], ["N", 0.9187, 0.691, 0.8581], ["O", 0.579, 0.408, 0.704], ["Ta", 0.2568, 0.3101, 0.778], ["N", 0.7073, 0.8656, 0.9615], ["O", 0.8314, 0.1936, 0.966], ["O", 0.0178, 0.4964, 0.6453], ["O", 0.473, 0.0029, 0.9623], ["Al", 0.4635, 0.26, 0.6778], ["Ta", 0.418, 0.9318, 0.6867], ["O", 0.1632, 0.3265, 0.6462], ["O", 0.0145, 0.6565, 0.9114], ["Ta", 0.8425, 0.5368, 0.9365], ["O", 0.4446, 0.4277, 0.7646], ["O", 0.6581, 0.8261, 0.6466], ["O", 0.5983, 0.7236, 0.7506], ["N", 0.6478, 0.352, 0.6512], ["O", 0.4027, 0.7432, 0.8191], ["O", 0.3819, 0.9359, 0.7413], ["O", 0.221, 0.7895, 0.6951], ["O", 0.4178, 0.3157, 0.8658], ["O", 0.7952, 0.5154, 0.8039], ["Ta", 0.5167, 0.6861, 0.6756], ["Ta", 0.1124, 0.8297, 0.8808], ["O", 0.3108, 0.6459, 0.9625], ["O", 0.0298, 0.9589, 0.8618], ["O", 0.3691, 0.3785, 0.9172], ["O", 0.3234, 0.1678, 0.647], ["O", 0.3043, 0.9591, 0.8036], ["Al", 0.5686, 0.3075, 0.8834], ["N", 0.0607, 0.7999, 0.7624], ["O", 0.9218, 0.3335, 0.9036], ["N", 0.843, 0.6842, 0.9589]]}, "structure_after_r2scan": {"lattice_angstrom": [[9.228, 5.328, 0.0], [-9.228, 5.328, 0.0], [0.0, 0.0, 44.924]], "sites_fractional": [["Si", 0.0022, 0.4992, 0.6096], ["Si", 0.1706, 0.8347, 0.609], ["Si", 0.0015, 0.0006, 0.6081], ["Si", 0.1684, 0.333, 0.6084], ["Si", 0.3381, 0.6689, 0.6109], ["Si", 0.3308, 0.1658, 0.6102], ["Si", 0.5039, 0.5019, 0.6106], ["Si", 0.6673, 0.832, 0.6107], ["Si", 0.5005, 0.9972, 0.6084], ["Si", 0.6605, 0.3303, 0.6129], ["Si", 0.8387, 0.6684, 0.6089], ["Si", 0.833, 0.1689, 0.6105], ["C", 0.1698, 0.6668, 0.5965], ["C", 0.3348, 0.0015, 0.5957], ["C", 0.1677, 0.1675, 0.5951], ["C", 0.336, 0.5014, 0.5969], ["C", 0.5019, 0.8317, 0.5953], ["C", 0.4979, 0.3329, 0.5967], ["C", 0.6706, 0.6673, 0.5961], ["C", 0.8327, 0.0006, 0.5968], ["C", 0.6664, 0.1675, 0.5968], ["C", 0.8327, 0.4972, 0.5971], ["C", 0.0033, 0.8339, 0.5953], ["C", 0.0014, 0.3331, 0.5954], ["Si", 0.1676, 0.6666, 0.5542], ["Si", 0.3335, 0.0005, 0.5539], ["Si", 0.1672, 0.1671, 0.5535], ["Si", 0.334, 0.5005, 0.5543], ["Si", 0.5002, 0.8325, 0.5539], ["Si", 0.4996, 0.3332, 0.5545], ["Si", 0.6673, 0.6666, 0.5542], ["Si", 0.8324, 0.0, 0.5543], ["Si", 0.6667, 0.1673, 0.5545], ["Si", 0.8325, 0.4987, 0.5546], ["Si", 0.0005, 0.8331, 0.5536], ["Si", 0.9999, 0.3331, 0.5538], ["C", 0.1667, 0.5, 0.5401], ["C", 0.3333, 0.8333, 0.5401], ["C", 0.1667, 1.0, 0.5401], ["C", 0.3333, 0.3333, 0.5401], ["C", 0.5, 0.6667, 0.5401], ["C", 0.5, 0.1667, 0.5401], ["C", 0.6667, 0.5, 0.5401], ["C", 0.8333, 0.8333, 0.5401], ["C", 0.6667, 1.0, 0.5401], ["C", 0.8333, 0.3333, 0.5401], ["C", 0.0, 0.6667, 0.5401], ["C", 0.0, 0.1667, 0.5401], ["Si", 0.1667, 0.5, 0.4979], ["Si", 0.3333, 0.8333, 0.4979], ["Si", 0.1667, 1.0, 0.4979], ["Si", 0.3333, 0.3333, 0.4979], ["Si", 0.5, 0.6667, 0.4979], ["Si", 0.5, 0.1667, 0.4979], ["Si", 0.6667, 0.5, 0.4979], ["Si", 0.8333, 0.8333, 0.4979], ["Si", 0.6667, 1.0, 0.4979], ["Si", 0.8333, 0.3333, 0.4979], ["Si", 0.0, 0.6667, 0.4979], ["Si", 0.0, 0.1667, 0.4979], ["C", 0.1667, 0.6667, 0.4839], ["C", 0.3333, 0.0, 0.4839], ["C", 0.1667, 0.1667, 0.4839], ["C", 0.3333, 0.5, 0.4839], ["C", 0.5, 0.8333, 0.4839], ["C", 0.5, 0.3333, 0.4839], ["C", 0.6667, 0.6667, 0.4839], ["C", 0.8333, 0.0, 0.4839], ["C", 0.6667, 0.1667, 0.4839], ["C", 0.8333, 0.5, 0.4839], ["C", 0.0, 0.8333, 0.4839], ["C", 0.0, 0.3333, 0.4839], ["Si", 0.1667, 0.6667, 0.4419], ["Si", 0.3333, 0.0, 0.4419], ["Si", 0.1667, 0.1667, 0.4419], ["Si", 0.3333, 0.5, 0.4419], ["Si", 0.5, 0.8333, 0.4419], ["Si", 0.5, 0.3333, 0.4419], ["Si", 0.6667, 0.6667, 0.4419], ["Si", 0.8333, 0.0, 0.4419], ["Si", 0.6667, 0.1667, 0.4419], ["Si", 0.8333, 0.5, 0.4419], ["Si", 0.0, 0.8333, 0.4419], ["Si", 0.0, 0.3333, 0.4419], ["C", 1.0, 0.5, 0.428], ["C", 0.1667, 0.8333, 0.428], ["C", 0.0, 0.0, 0.428], ["C", 0.1667, 0.3333, 0.428], ["C", 0.3333, 0.6667, 0.428], ["C", 0.3333, 0.1667, 0.428], ["C", 0.5, 0.5, 0.428], ["C", 0.6667, 0.8333, 0.428], ["C", 0.5, 1.0, 0.428], ["C", 0.6667, 0.3333, 0.428], ["C", 0.8333, 0.6667, 0.428], ["C", 0.8333, 0.1667, 0.428], ["Si", 1.0, 0.5, 0.3858], ["Si", 0.1667, 0.8333, 0.3858], ["Si", 0.0, 0.0, 0.3858], ["Si", 0.1667, 0.3333, 0.3858], ["Si", 0.3333, 0.6667, 0.3858], ["Si", 0.3333, 0.1667, 0.3858], ["Si", 0.5, 0.5, 0.3858], ["Si", 0.6667, 0.8333, 0.3858], ["Si", 0.5, 1.0, 0.3858], ["Si", 0.6667, 0.3333, 0.3858], ["Si", 0.8333, 0.6667, 0.3858], ["Si", 0.8333, 0.1667, 0.3858], ["C", 0.1667, 0.6667, 0.3718], ["C", 0.3333, 0.0, 0.3718], ["C", 0.1667, 0.1667, 0.3718], ["C", 0.3333, 0.5, 0.3718], ["C", 0.5, 0.8333, 0.3718], ["C", 0.5, 0.3333, 0.3718], ["C", 0.6667, 0.6667, 0.3718], ["C", 0.8333, 0.0, 0.3718], ["C", 0.6667, 0.1667, 0.3718], ["C", 0.8333, 0.5, 0.3718], ["C", 0.0, 0.8333, 0.3718], ["C", 0.0, 0.3333, 0.3718], ["H", 0.1667, 0.6667, 0.348], ["H", 0.3333, 0.0, 0.348], ["H", 0.1667, 0.1667, 0.348], ["H", 0.3333, 0.5, 0.348], ["H", 0.5, 0.8333, 0.348], ["H", 0.5, 0.3333, 0.348], ["H", 0.6667, 0.6667, 0.348], ["H", 0.8333, 0.0, 0.348], ["H", 0.6667, 0.1667, 0.348], ["H", 0.8333, 0.5, 0.348], ["H", 0.0, 0.8333, 0.348], ["H", 0.0, 0.3333, 0.348], ["Si", 0.9953, 0.4978, 0.9992], ["Si", 0.1659, 0.8298, 0.0002], ["Si", 0.0026, 0.9989, 0.0025], ["Si", 0.1654, 0.3327, 0.0012], ["Si", 0.329, 0.6632, 0.9995], ["Si", 0.3334, 0.1657, 0.0001], ["Si", 0.4968, 0.4981, 0.0008], ["Si", 0.6702, 0.8377, 0.9986], ["Si", 0.4941, 0.9982, 0.9988], ["Si", 0.6644, 0.3358, 0.0002], ["Si", 0.8328, 0.6693, 0.999], ["Si", 0.829, 0.1674, 0.002], ["C", 0.1639, 0.6633, 0.0138], ["C", 0.3299, 0.9984, 0.0141], ["C", 0.1686, 0.1682, 0.0142], ["C", 0.3319, 0.5, 0.0144], ["C", 0.4985, 0.8326, 0.012], ["C", 0.4983, 0.3327, 0.0144], ["C", 0.6651, 0.667, 0.013], ["C", 0.8346, 0.0025, 0.0146], ["C", 0.6607, 0.1658, 0.0136], ["C", 0.8316, 0.501, 0.0136], ["C", 0.9996, 0.83, 0.0146], ["C", 0.9987, 0.3336, 0.0144], ["Si", 0.1659, 0.6657, 0.0559], ["Si", 0.3326, 0.9997, 0.056], ["Si", 0.1674, 0.1671, 0.0563], ["Si", 0.3331, 0.5002, 0.0562], ["Si", 0.4997, 0.8331, 0.0552], ["Si", 0.4997, 0.333, 0.0562], ["Si", 0.6666, 0.6668, 0.0555], ["Si", 0.8333, 0.0003, 0.0563], ["Si", 0.6648, 0.1663, 0.0559], ["Si", 0.8332, 0.5005, 0.0558], ["Si", 0.9997, 0.8318, 0.0563], ["Si", 0.0001, 0.3338, 0.0562], ["C", 0.1667, 0.5, 0.0699], ["C", 0.3333, 0.8333, 0.0699], ["C", 0.1667, 1.0, 0.0699], ["C", 0.3333, 0.3333, 0.0699], ["C", 0.5, 0.6667, 0.0699], ["C", 0.5, 0.1667, 0.0699], ["C", 0.6667, 0.5, 0.0699], ["C", 0.8333, 0.8333, 0.0699], ["C", 0.6667, 1.0, 0.0699], ["C", 0.8333, 0.3333, 0.0699], ["C", 0.0, 0.6667, 0.0699], ["C", 0.0, 0.1667, 0.0699], ["Si", 0.1667, 0.5, 0.1121], ["Si", 0.3333, 0.8333, 0.1121], ["Si", 0.1667, 1.0, 0.1121], ["Si", 0.3333, 0.3333, 0.1121], ["Si", 0.5, 0.6667, 0.1121], ["Si", 0.5, 0.1667, 0.1121], ["Si", 0.6667, 0.5, 0.1121], ["Si", 0.8333, 0.8333, 0.1121], ["Si", 0.6667, 1.0, 0.1121], ["Si", 0.8333, 0.3333, 0.1121], ["Si", 0.0, 0.6667, 0.1121], ["Si", 0.0, 0.1667, 0.1121], ["C", 0.1667, 0.6667, 0.1261], ["C", 0.3333, 0.0, 0.1261], ["C", 0.1667, 0.1667, 0.1261], ["C", 0.3333, 0.5, 0.1261], ["C", 0.5, 0.8333, 0.1261], ["C", 0.5, 0.3333, 0.1261], ["C", 0.6667, 0.6667, 0.1261], ["C", 0.8333, 0.0, 0.1261], ["C", 0.6667, 0.1667, 0.1261], ["C", 0.8333, 0.5, 0.1261], ["C", 0.0, 0.8333, 0.1261], ["C", 0.0, 0.3333, 0.1261], ["Si", 0.1667, 0.6667, 0.1682], ["Si", 0.3333, 0.0, 0.1682], ["Si", 0.1667, 0.1667, 0.1682], ["Si", 0.3333, 0.5, 0.1682], ["Si", 0.5, 0.8333, 0.1682], ["Si", 0.5, 0.3333, 0.1682], ["Si", 0.6667, 0.6667, 0.1682], ["Si", 0.8333, 0.0, 0.1682], ["Si", 0.6667, 0.1667, 0.1682], ["Si", 0.8333, 0.5, 0.1682], ["Si", 0.0, 0.8333, 0.1682], ["Si", 0.0, 0.3333, 0.1682], ["C", 1.0, 0.5, 0.182], ["C", 0.1667, 0.8333, 0.182], ["C", 0.0, 0.0, 0.182], ["C", 0.1667, 0.3333, 0.182], ["C", 0.3333, 0.6667, 0.182], ["C", 0.3333, 0.1667, 0.182], ["C", 0.5, 0.5, 0.182], ["C", 0.6667, 0.8333, 0.182], ["C", 0.5, 1.0, 0.182], ["C", 0.6667, 0.3333, 0.182], ["C", 0.8333, 0.6667, 0.182], ["C", 0.8333, 0.1667, 0.182], ["Si", 1.0, 0.5, 0.2242], ["Si", 0.1667, 0.8333, 0.2242], ["Si", 0.0, 0.0, 0.2242], ["Si", 0.1667, 0.3333, 0.2242], ["Si", 0.3333, 0.6667, 0.2242], ["Si", 0.3333, 0.1667, 0.2242], ["Si", 0.5, 0.5, 0.2242], ["Si", 0.6667, 0.8333, 0.2242], ["Si", 0.5, 1.0, 0.2242], ["Si", 0.6667, 0.3333, 0.2242], ["Si", 0.8333, 0.6667, 0.2242], ["Si", 0.8333, 0.1667, 0.2242], ["C", 0.1667, 0.6667, 0.2382], ["C", 0.3333, 0.0, 0.2382], ["C", 0.1667, 0.1667, 0.2382], ["C", 0.3333, 0.5, 0.2382], ["C", 0.5, 0.8333, 0.2382], ["C", 0.5, 0.3333, 0.2382], ["C", 0.6667, 0.6667, 0.2382], ["C", 0.8333, 0.0, 0.2382], ["C", 0.6667, 0.1667, 0.2382], ["C", 0.8333, 0.5, 0.2382], ["C", 0.0, 0.8333, 0.2382], ["C", 0.0, 0.3333, 0.2382], ["H", 0.1667, 0.6667, 0.262], ["H", 0.3333, 0.0, 0.262], ["H", 0.1667, 0.1667, 0.262], ["H", 0.3333, 0.5, 0.262], ["H", 0.5, 0.8333, 0.262], ["H", 0.5, 0.3333, 0.262], ["H", 0.6667, 0.6667, 0.262], ["H", 0.8333, 0.0, 0.262], ["H", 0.6667, 0.1667, 0.262], ["H", 0.8333, 0.5, 0.262], ["H", 0.0, 0.8333, 0.262], ["H", 0.0, 0.3333, 0.262], ["O", 0.4254, 0.0622, 0.6931], ["O", 0.1215, 0.2415, 0.8762], ["O", 0.2078, 0.7501, 0.8556], ["Ta", 0.1169, 0.0909, 0.6797], ["O", 0.463, 0.6274, 0.913], ["O", 0.1813, 0.8198, 0.9636], ["O", 0.5634, 0.9013, 0.7783], ["O", 0.3498, 0.1682, 0.9631], ["O", 0.5167, 0.5191, 0.6473], ["O", 0.0454, 0.903, 0.697], ["O", 0.1706, 0.4805, 0.9192], ["Ta", 0.8882, 0.5696, 0.769], ["O", 0.2701, 0.6186, 0.7533], ["N", 0.4916, 0.822, 0.7016], ["Ta", 0.2033, 0.1426, 0.8582], ["O", 0.2853, 0.008, 0.8649], ["Al", 0.5697, 0.8748, 0.817], ["Ta", 0.8738, 0.4968, 0.8406], ["O", 0.491, 0.9788, 0.6441], ["O", 0.6133, 0.6035, 0.8625], ["O", 0.2875, 0.2067, 0.6989], ["O", 0.0021, 0.166, 0.6916], ["Ta", 0.2103, 0.9267, 0.768], ["O", 0.2791, 0.5114, 0.8636], ["Ta", 0.0143, 0.3313, 0.6687], ["Ta", 0.4347, 0.5024, 0.883], ["N", 0.8792, 0.5624, 0.6961], ["O", 0.6502, 0.4386, 0.9129], ["O", 0.9414, 0.0985, 0.9265], ["Ta", 0.862, 0.8975, 0.9395], ["N", 0.9843, 0.493, 0.96], ["O", 0.7941, 0.8228, 0.899], ["Ta", 0.0273, 0.7317, 0.6792], ["O", 0.7198, 0.8568, 0.8318], ["O", 0.7194, 0.5445, 0.7494], ["Ta", 0.7973, 0.7827, 0.8594], ["O", 0.5304, 0.9816, 0.8396], ["O", 0.0436, 0.5771, 0.8078], ["Ta", 0.2032, 0.5665, 0.8254], ["O", 0.0236, 0.4486, 0.8536], ["Al", 0.093, 0.393, 0.8829], ["O", 0.2851, 0.8141, 0.9139], ["Ta", 0.7083, 0.5088, 0.6745], ["O", 0.1129, 0.306, 0.7519], ["O", 0.1963, 0.0972, 0.7635], ["O", 0.4691, 0.166, 0.9137], ["Ta", 0.4461, 0.789, 0.7468], ["O", 0.9516, 0.4533, 0.753], ["O", 0.1783, 0.8335, 0.6457], ["O", 0.3561, 0.6769, 0.6482], ["O", 0.0126, 0.0031, 0.6437], ["O", 0.4743, 0.4769, 0.9644], ["Al", 0.3354, 0.4982, 0.9413], ["O", 0.0822, 0.4438, 0.7018], ["O", 0.2046, 0.4173, 0.8051], ["Ta", 0.3291, 0.987, 0.934], ["O", 0.2031, 0.1805, 0.8191], ["O", 0.6615, 0.3587, 0.9634], ["O", 0.4007, 0.5227, 0.7035], ["O", 0.1662, 0.3404, 0.964], ["Ta", 0.9802, 0.2817, 0.9392], ["Al", 0.111, 0.4642, 0.7399], ["Ta", 0.5441, 0.5243, 0.7323], ["O", 0.8562, 0.6719, 0.646], ["O", 0.7135, 0.3483, 0.8605], ["O", 0.0185, 0.9864, 0.967], ["O", 0.1452, 0.9521, 0.9147], ["O", 0.8436, 0.1913, 0.6468], ["Al", 0.35, 0.9209, 0.8396], ["O", 0.6681, 0.6588, 0.6953], ["Al", 0.1643, 0.649, 0.9385], ["Al", 0.4888, 0.3313, 0.9412], ["N", 0.9106, 0.6746, 0.8592], ["O", 0.5589, 0.3815, 0.7028], ["Ta", 0.2275, 0.2795, 0.7778], ["N", 0.7051, 0.8577, 0.9615], ["O", 0.825, 0.187, 0.966], ["O", 0.0134, 0.4934, 0.6462], ["O", 0.4713, 0.9959, 0.9626], ["Al", 0.4461, 0.2276, 0.6782], ["Ta", 0.3791, 0.8859, 0.6783], ["O", 0.1637, 0.3303, 0.6459], ["O", 0.0105, 0.6461, 0.912], ["Ta", 0.837, 0.5288, 0.9376], ["O", 0.4124, 0.3944, 0.763], ["O", 0.6535, 0.8156, 0.6468], ["O", 0.5615, 0.6916, 0.7488], ["N", 0.6367, 0.3333, 0.6507], ["O", 0.3894, 0.7139, 0.8182], ["O", 0.3462, 0.9051, 0.7456], ["O", 0.193, 0.7456, 0.6963], ["O", 0.4149, 0.3019, 0.8666], ["O", 0.7764, 0.4959, 0.8059], ["Ta", 0.5105, 0.6753, 0.6754], ["Ta", 0.1054, 0.8139, 0.8812], ["O", 0.3074, 0.6379, 0.9627], ["O", 0.0256, 0.9418, 0.8614], ["O", 0.3636, 0.3658, 0.9177], ["O", 0.3143, 0.1604, 0.6469], ["O", 0.2718, 0.9308, 0.8061], ["Al", 0.5662, 0.2958, 0.8842], ["N", 0.0242, 0.7666, 0.7647], ["O", 0.9188, 0.3188, 0.904], ["N", 0.8389, 0.6773, 0.9593]]}, "definitions": "The barrier for holes is the channel's valence edge less the insulator's, and that for electrons is the insulator's conduction edge less the channel's. By our own rule, the glass's valence edge passes over one filled level for every 20 anions, which in oxides usually puts it 0.2 to 0.7 eV under the highest, and with nitrogen can put it further. Its conduction edge passes over up to as many empty levels that are spread over fewer than ten atoms.", "run_times": ["r²SCAN and HSE06 on the channel's crystal (8 atoms): 8 s on 16 vCPUs (Intel Xeon).", "melt, quench and vibrations of the glass with PET-MAD, 6 runs (102 atoms): 2,187 to 3,170 s each on 4 vCPUs (AMD EPYC).", "r²SCAN relaxation of the glass in the DFT code, 6 runs (102 atoms): 123 to 400 s each on 16 vCPUs (AMD EPYC, Intel Xeon).", "levels of the glass in the DFT code, once with HSE06 and twice with dielectric-dependent PBE0, 6 runs (102 atoms): 228 to 389 s each on 16 vCPUs (AMD EPYC, Intel Xeon).", "melt and quench of the insulator on the channel with PET-MAD, 10 runs (272 atoms): 1,093 to 1,656 s each on 16 vCPUs (AMD EPYC, Intel Xeon).", "r²SCAN relaxation of the stack in the DFT code, 10 runs (368 atoms): 179 to 360 s each on 16 vCPUs (AMD EPYC, Intel Xeon)."]}